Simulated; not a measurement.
{"property": "migration barrier of a dopant or an impurity", "host": "Al2O3", "host_structure": "θ-phase", "guest": "Mn", "defect": "interstitial Mn", "charge": 0, "unpaired_electrons": 3, "choice_of_charge": "A rough first look in r²SCAN tried the charges +3, +2, +1 and 0. This one was taken as the lowest of those over part of the gap. It needn't be the stable one at a given Fermi level.", "definition": "The highest point of the lowest path that was found on which the guest can travel without end in at least one direction, counted from the defect's lowest form (a form is a relaxed local minimum), at a fixed charge and spin. As for diffusion in equilibrium, the path needn't pass through that form, though a guest that starts there has to get out of it first. The guest may take a host atom's site while that atom stays beside it (within 3.3 Å for the lowest form, unless the path has a lower one, and about 4.7 Å on the way, or 0.3 Å more in the larger cell). It leaves out the energy to form the defect, and any trapping at others.", "method": "Plane-wave PAW DFT in our DFT code, on the host's r²SCAN lattice, with the supercell fixed and all atoms free. Forms were relaxed from many starts and joined by climbing-image elastic bands, in r²SCAN at 420 eV, in 100 sites with one mean-value k-point. The search then went on from its low forms and hops in 240 sites with the Γ point. In all it took 166 relaxations and 154 bands in r²SCAN. r²SCAN's barrier is from single points on the deciding structures, at 520 eV with one mean-value k-point. HSE06's adds to each of those the change from r²SCAN to HSE06 in the 100-site cell, where both relaxed the forms and the bands. HSE06 had no search of its own. The number of unpaired electrons was held, and a path on which it changes could be lower. There is no zero-point, thermal, spin–orbit or added dispersion term.", "known_errors": "Against measured barriers of interstitials, r²SCAN missed 13 in covalent semiconductors, mostly silicon, by 0.11 eV on average (at worst 0.75 too low); 5 of H, Li and He in TiO₂, SnO₂ and In₂O₃ by 0.42 eV on average (at worst 1.15 too low); and 10 loosely measured ones, most in nitrides, by 0.43 eV on average (at worst 1.15 too low). HSE06 did about as well. None was of a halogen or in HfO₂, ZrO₂ or Al₂O₃, and a measured barrier can include trapping or be along a harder direction. The search can miss a lower form or path. A second one, with other random starts and twice the effort, moved 3 of 97 barriers by over 0.1 eV. VASP, on the same structures, came within 0.02 eV of 18 r²SCAN barriers of closed-shell defects in hosts with a gap, on average, and 0.11 at worst.", "migration_barrier_eV": {"r2SCAN": 0.03, "HSE06": 0.02}, "r2SCAN_barrier_is_for_travel": "along [0 1 0]", "directions": {"about": "These are r²SCAN's as relaxed, and those by extent count from form A. Directions and planes are in the conventional cell, and stand for their equivalents, which together may span more dimensions than one path does. All but the lowest had a lighter search, and so are upper bounds.", "r2SCAN_barriers_by_extent_of_travel_eV": {"along [0 1 0]": 0.03, "within the (2 0 -1) plane": 2.24, "in all three dimensions": 2.65}}, "path": {"about": "Structures and energies here are r²SCAN's as relaxed, before the final single points, and energies count from form A. A letter stands for all of a form's copies by symmetry, and a hop may be taken either way. Up to five of the lowest forms are listed, with those on the path. Other atoms than those named may lie well off their sites.", "forms": {"A": {"r2SCAN_energy_eV": 0.0, "is": "Mn between the sites. Nearest to the guest are 2 O at 1.83 to 1.91 Å, 1 Al at 2.21 Å and 1 O at 2.24 Å."}, "B": {"r2SCAN_energy_eV": 0.32, "is": "Mn between the sites. Nearest to the guest are 3 O at 1.89 to 2.09 Å, 1 Al at 2.26 Å and 1 O at 2.33 Å."}, "C": {"r2SCAN_energy_eV": 0.38, "is": "Mn between the sites. Nearest to the guest are 2 O at 1.79 to 1.89 Å."}, "D": {"r2SCAN_energy_eV": 1.57, "is": "Mn between the sites. Nearest to the guest are 1 O at 1.84 Å, 3 O at 2.06 to 2.19 Å and 1 Al at 2.20 Å."}, "E": {"r2SCAN_energy_eV": 1.88, "is": "Mn between the sites. Nearest to the guest are 2 O at 1.82 to 1.88 Å, 1 Al at 2.21 Å and 1 O at 2.26 Å."}}, "hops": [{"hop": 1, "between": ["A", "A"], "largest_moves": "Mn by 1.5 Å", "r2SCAN_energies_along_it_eV": [0.0, 0.03, 0.0, 0.03, 0.0], "is_the_highest": true}], "a_sequence_of_hops_that_repeats": [1], "at_the_highest_saddle": "Nearest to the guest are 2 O at 1.84 Å and 2 Al at 2.25 Å."}, "other_spins_with_energies_over_this_lowest_form": [{"unpaired_electrons": 1, "lowest_form_eV": {"r2SCAN_in_the_smaller_cell": 0.7}, "top_of_its_path_eV": {"r2SCAN_in_the_smaller_cell": 0.81}}], "r2SCAN_as_relaxed_by_sites_in_the_supercell_eV": {"100": 0.03, "240": 0.03, "100, for the larger cell's form and saddle": 0.04}, "structures": {"about": "The cells are the host's r²SCAN ones. The atoms are those within 4.5 Å of the guest, in Å from it, as r²SCAN relaxed them. The saddle needn't lie beside the lowest form.", "space_group": "C2/m (12)", "conventional_cell_ang": [[11.807, 0.0, 0.0], [0.0, 2.909, 0.0], [-1.365, 0.0, 5.451]], "supercell_ang": [[2.729, 8.728, -10.903], [2.729, -8.728, -10.903], [-13.171, 0.0, 5.451]], "lowest_form": ["Mn 0.00 0.00 0.00", "O -1.64 -0.36 0.73", "O 1.42 1.11 -0.63", "Al -1.81 -0.32 -1.24", "O 1.25 -1.75 -0.62", "Al 1.58 1.11 1.25", "O -0.38 -0.33 -2.45", "Al 1.64 -0.35 -1.88", "Al 1.53 -1.71 1.16", "Al -1.67 1.16 1.87", "O 0.24 1.16 2.52", "O -1.30 2.57 0.68", "O 2.57 -0.33 1.52", "O 0.22 -1.79 2.43", "Al -1.66 -1.83 1.85", "Al -1.64 2.51 -1.05", "O -2.70 1.16 -1.43", "O -0.34 2.55 -2.32", "Al 1.51 2.60 -1.73", "O -2.66 -1.82 -1.41", "O -1.29 -3.22 0.65", "O -1.77 -0.32 3.19", "O 3.40 -0.35 -1.42", "O 1.65 1.11 -3.12", "Al -1.66 -3.22 -1.07", "Al 0.07 -0.32 3.81", "O 2.48 2.59 1.47", "Al -0.21 1.11 -3.72", "O 1.65 -1.79 -3.11", "Al 1.48 -3.25 -1.71", "O -3.49 1.16 1.49", "O -0.36 -3.21 -2.32", "Al -0.22 -1.77 -3.73", "O 1.15 4.02 -0.56", "O -3.49 -1.83 1.50", "O 2.46 -3.19 1.44", "O 3.34 2.60 -1.40", "O -1.77 2.59 3.17", "Al 1.53 4.03 1.16"], "highest_saddle": ["Mn 0.00 0.00 0.00", "O 1.54 0.74 -0.68", "O -1.54 -0.75 0.68", "Al 1.71 0.72 1.27", "Al -1.71 -0.73 -1.27", "O -1.27 2.16 0.65", "O 1.27 -2.16 -0.65", "Al -1.66 0.76 1.88", "Al 1.66 -0.76 -1.88", "O 0.32 0.74 2.50", "O -0.32 -0.74 -2.50", "Al -1.57 2.10 -1.10", "Al 1.57 -2.10 1.10", "O -2.64 0.74 -1.48", "O 2.64 -0.74 1.48", "O -0.28 2.16 -2.37", "O 0.28 -2.17 2.37", "Al 1.59 2.22 -1.79", "Al -1.59 -2.22 1.79", "O 1.71 0.71 -3.16", "O -1.71 -0.71 3.16", "O 2.58 2.22 1.44", "O -2.58 -2.22 -1.44", "O -3.45 0.75 1.46", "O 3.45 -0.76 -1.46", "Al -0.14 0.71 -3.77", "Al 0.14 -0.71 3.77", "O 1.22 3.62 -0.60", "O -1.22 -3.62 0.60", "Al 1.60 3.64 1.12", "Al -1.60 -3.64 -1.12", "O -1.71 2.19 3.15", "O 1.71 -2.19 -3.14", "Al -1.53 3.64 1.75", "Al 1.53 -3.65 -1.75", "O 3.42 2.22 -1.45", "O -3.42 -2.22 1.45", "O 0.30 3.63 2.37", "O -0.30 -3.63 -2.37", "Al 0.15 2.17 3.77", "Al -0.15 -2.17 -3.77"]}, "warnings_in_any_run_including_those_set_aside": {"cutoff_below_recommended": "The cutoff of 420 eV is below the recommended 500 eV.", "changed_orbitals": "An atom's p, d or f electrons moved to other orbitals or atoms between two SCF runs.", "changed_spin": "The magnetic moment of an atom or the cell changed by 0.1 Bohr magnetons between two SCF runs.", "neb_electronic_states": "The barrier may be based on energies from two different electronic states.", "barrier_in_doubt": "The barrier may be inaccurate.", "neb_end_point": "The first end point is at least 0.006 eV higher than another geometry on the same side of the energy maximum, so the barrier from this end point is underestimated.", "lost_moment": "An atom or the cell lost its initial magnetic moment.", "band_order_not_read": "Two electronic states cross at the path's highest point."}, "run_times": ["a first look at one charge, with several r²SCAN relaxations side by side, in our DFT code (101 atoms): 539 s on 16 vCPUs (AMD EPYC).", "a stretch of the search, which is many r²SCAN relaxations and elastic bands, in our DFT code, 8 runs (101 to 241 atoms): 1,013 to 7,779 s each on 16 vCPUs (AMD EPYC, Intel Xeon).", "r²SCAN single point, in our DFT code, 6 runs (101 atoms): 15 to 26 s each on 16 vCPUs (AMD EPYC, Intel Xeon).", "r²SCAN single point, at the higher cutoff and on the finer mesh, in our DFT code, 2 runs (241 atoms): 72 to 80 s each on 16 vCPUs (AMD EPYC).", "relaxations in r²SCAN and then in HSE06, in our DFT code (101 atoms): 152 s on 16 vCPUs (AMD EPYC).", "elastic bands in r²SCAN and then in HSE06, with their ends' relaxations, in our DFT code (101 atoms): 758 s on 16 vCPUs (AMD EPYC).", "HSE06 single point, in our DFT code (101 atoms): 78 s on 16 vCPUs (AMD EPYC)."]}